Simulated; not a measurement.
{"formula": "CdPtSbO6", "space_group": "P-31c", "property": "magnetic ground state among collinear orders", "method": {"name": "r²SCAN", "program": "dft", "known_error": "On oxides and halides that come out as metals without a U in our tests, it told rightly whether a magnet has a net moment or is an antiferromagnet in 25 of 44, and gave moments to 32 of 38 that have no magnetic order. Its competing phases and elements may have used any of our builds. Put on one zero, their energies agreed within 0.13 meV per atom in nine of ten, but about one magnetic run in fifty ended in another state."}, "notes": ["The moments are spins alone, and a site's is that within a sphere whose radius is about 0.4 of its atom's shortest bond.", "The values with spin–orbit coupling rest on a further run, with no atom moved and the spins started along c. All the others leave it out.", "Without a U, r²SCAN can turn an insulating oxide or halide with moments into a metal.", "r²SCAN can give a metal moments that are too large, or that the real one lacks, and can choose the wrong order."], "caution": "Some of these results are doubtful; see the notes after them.", "structure": {"cell": {"a": 5.248, "c": 9.483}, "sites": [["Cd", "2b", 0, 0, 0], ["Pt", "2c", "1/3", "2/3", 0.25], ["Sb", "2d", "2/3", "1/3", 0.25], ["O", "12i", 0.0027, 0.3638, 0.1375]], "relaxed_in": "r²SCAN", "starting_structure": "a calculated one from the Alexandria database"}, "values": {"magnetic_order": "ferromagnetic", "kind_of_order_is_decided_in_this_method": true, "net_moment_μB_per_formula_unit": 1.0, "magnetisation_T": 0.1, "site_moments_μB": {"Pt": 0.27, "O": 0.1}, "spin_polarisation_at_fermi_level_percent": -91, "whole_band_gap_of_the_insulating_spin_eV": 2.73, "with_spin_orbit": {"sizes_of_spin_moments_μB": {"Pt": 0.2}, "net_spin_moment_μB_per_formula_unit": 0.73}, "without_it_on_the_same_k_points": {"sizes_of_spin_moments_μB": {"Pt": 0.27}, "net_spin_moment_μB_per_formula_unit": 1.0}, "list_of_orders": [{"order": "parallel spins", "energy_meV_per_magnetic_atom": 0}, {"order": "spins opposed in half of the Pt–Pt pairs at 5.63 Å", "energy_meV_per_magnetic_atom": 11.5}, {"order": "spins opposed in all of the Pt–Pt pairs at 5.63 Å", "energy_meV_per_magnetic_atom": 19.2}, {"order": "no moments", "energy_meV_per_magnetic_atom": 33}]}, "ground_state": {"method": "r²SCAN", "program": "dft", "energy_above_hull_meV_per_atom": 72}, "notes_on_the_results": {"notes": ["By their coarse meshes of k-points, the list's energies can be several meV off.", "The polarisation is averaged over about 0.1 eV, and is negative since it favours the minority spin.", "This is the lowest state found from nine collinear starts. The list's distances and energies, per Pt, are from rougher runs with fewer k-points, on the structure relaxed from parallel spins. With the full k-points, and relaxed only where that promised a gain, the best other state lies 10.0 meV per Pt higher.", "The Pt ions lie on a symmetry axis and, by a rough count from the net moment, may have their d level partly filled. Uniform strains that split it led to no clearly lower state, but no run started from a Jahn–Teller distortion that alternates from ion to ion. So r²SCAN could have missed a gap that needs such a distortion, or an order of the orbitals or charges.", "It is a half-metal, with its gap in the majority spin. The polarisation's average reaches an edge of that gap, so the polarisation isn't a half-metal's 100% in the other spin, and the crystal may only be near one.", "Spin–orbit coupling takes the ground state's density of states at the Fermi level from 0.41 to 0.59 per eV per atom. So large a change may come from a sharp peak, and is then unreliable."]}}